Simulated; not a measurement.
{"formula": "Rb2Li2US4", "space_group": "C2/m", "property": "electric field gradients and quadrupole couplings", "method": {"name": "r²SCAN+rVV10", "program": "dft", "known_error": "In our tests on 74 crystals, none a known magnet or with a U, 83 quadrupole couplings lay typically 10% from the measured ones, but small ones can be far off, and in four salts with nearly degenerate d orbitals Fe's Mössbauer splittings were mostly 1.6 to 3 times too large."}, "notes": ["The gradients are for atoms at rest. Vzz is the tensor's principal value of largest size. A coupling is the size of eQVzz/h, for the isotope's tabulated quadrupole moment Q (Stone, IAEA, INDC(NDS)-0833, 2021). A site's number counts its element's sites in the structure's order.", "Spin–orbit coupling is left out, which can move the gradients at and beside U. In our tests it moved some heavy elements' by next to nothing, and Bi's in Bi₂Se₃ by over half.", "The remaining notes are on the crystal's structure and ground state.", "A partly filled 5f shell has several states in r²SCAN, and a calculation can end in one that is up to 0.1 eV per atom above the lowest, with another gap and another ranking of the magnetic orders.", "The ground state's moments on uranium are the spins alone, without the orbital moments that spin–orbit coupling brings. The real moments on uranium, and their order, may be quite different, or they may vanish.", "r²SCAN puts the filled 5f levels of uranium too high and the empty ones too low, so the real gap may be much wider than r²SCAN's.", "With spin–orbit coupling a gap in r²SCAN+rVV10 is usually too narrow, so it needn't be nearer the real one than the gap without.", "r²SCAN+rVV10 can choose the wrong magnetic order, or give one to a crystal that really has none."], "caution": "Some of these results are doubtful; see the notes after them.", "values": {"sites": {"Rb": {"Vzz_1e21_V_per_m2": -2.47, "asymmetry": 0.11, "isotope": "87Rb", "quadrupole_coupling_size_MHz": 7.99, "highest_NQR_line_MHz": 4.0}, "Li": {"Vzz_1e21_V_per_m2": -0.044, "asymmetry": 0.76, "Vzz_axis": "along b", "isotope": "7Li", "quadrupole_coupling_size_MHz": 0.042, "highest_NQR_line_MHz": 0.023}, "U": {"Vzz_1e21_V_per_m2": null}, "S1": {"Vzz_1e21_V_per_m2": 0.86, "asymmetry": 0.6, "isotope": "33S", "quadrupole_coupling_size_MHz": 1.45, "highest_NQR_line_MHz": 0.765}, "S2": {"Vzz_1e21_V_per_m2": 0.34, "asymmetry": 0.84, "isotope": "33S", "quadrupole_coupling_size_MHz": 0.576, "highest_NQR_line_MHz": 0.32}}}, "structure": {"cell": {"a": 14.838, "b": 4.121, "c": 7.611, "beta": 109.72}, "sites": [["Rb", "4i", 0.1376, 0, 0.5626], ["Li", "4i", 0.3182, 0, 0.0128], ["U", "2a", 0, 0, 0], ["S", "4i", 0.1927, 0, 0.1587], ["S", "4i", 0.4823, 0, 0.2259]], "relaxed_in": "r²SCAN+rVV10", "starting_structure": "a calculated one from the Alexandria database"}, "ground_state": {"method": "r²SCAN+rVV10", "program": "dft", "energy_above_hull_meV_per_atom": 0, "magnetic_order": "antiferromagnetic"}, "notes_on_the_results": {"notes": ["In 10²¹ V/m², Vzz comes out as +10.2 (asymmetry 0.50) at U. That isn't given as a value, since the f shell may be partly filled, and this calculation can't be relied on for which of its orbitals are filled.", "The gradients are those of the magnetic state, whose order, uneven filling of the orbitals or slight distortion can give a site a gradient or an asymmetry that the structure's symmetry forbids. Where it makes a site's atoms differ, the largest is given. Vzz runs from +0.30 to +0.34 at S2. An NQR line leaves out the hyperfine field of that order, which would split it.", "Where the asymmetry is near 1, Vzz's sign and axis say little."]}, "run_times": {"this_property": ["r²SCAN+rVV10 single point with electric field gradients, with its SCF unconverged (36 atoms, 50 k-points, spin-polarised): 16 min on 16 vCPUs (Intel Xeon).", "r²SCAN+rVV10 single point with electric field gradients (36 atoms, 50 k-points, spin-polarised): 8.3 min on 32 vCPUs (AMD EPYC).", "Together these used 8.7 vCPU-hours."]}}